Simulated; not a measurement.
{"formula": "Sc12Co5Zn", "space_group": "Immm", "property": "orbital make-up of the electronic states", "method": {"name": "r²SCAN, with Löwdin's projections of the states", "program": "our DFT code", "known_error": "In our tests on 61 crystals, our DFT code and VASP agreed within 0.05 eV on a centre and 1 point on a share nine times in ten, but another choice of orbitals often changes a share by 10 to 60% of itself, and typically moves a centre by 0.1 eV, or by 0.3 for an early metal's d and 0.7 for a metal's p."}, "notes": ["Our DFT code projects the states on free atoms' orbitals, made orthogonal by Löwdin's method, and our own script averages over energy, so counts and shares are approximate.", "A shell's centre is the mean energy of the middle 80% of its filled states, over all its element's atoms, and its marks are the means around their 10% and 90% points. Its count includes its share of the bonds, so a formally empty shell has one too.", "In our tests against measurement (in arXiv:1505.05245 and arXiv:2007.11150), r²SCAN put the d states of Zn and Cd 1.6 to 3.2 eV too high.", "Energies are from the Fermi level, and states are counted down to −12 eV, or −17 for Sc 3d and Zn 3d. A shell may have gaps between its marks, so its centre is a mean and needn't be a level. Weight in a distant band can pull a mark far out, and the centre too.", "Densities of states are of both spins, and are converged to about 5%, except beside narrow peaks and in dips. Those at the Fermi level are averaged over about 0.1 eV, so beside a steep edge they take in its tail.", "The rest of the states lies in shells that aren't named, such as most elements' outer s, or in no orbital, as between the atoms. Most metals' empty p shells aren't projected on, so their neighbours' counts and shares take in part of that weight.", "The d shell of Sc is wide enough to take in part of the neighbours' states, so its weight in the filled states and at the Fermi level can be too high.", "The remaining notes are on the crystal's structure and ground state.", "r²SCAN puts the magnetic metals Cr, Fe and Co too low in energy beside many of their compounds, so one that has been made can seem unstable, most of all where that element is among its competing phases.", "r²SCAN can give a metal moments that are too large, or that the real one lacks, and can choose the wrong order."], "values": {"filled_shells": {"Sc 3d": {"electrons_per_atom": 1.9, "centre_eV": -1.39, "lower_mark_eV": -3.0, "upper_mark_eV": -0.2}, "Co 3d": {"electrons_per_atom": 8.0, "centre_eV": -1.77, "lower_mark_eV": -2.8, "upper_mark_eV": -0.8}, "Zn 3d": {"electrons_per_atom": 9.9, "centre_eV": -6.84, "lower_mark_eV": -6.9, "upper_mark_eV": -6.8}}, "states_at_the_fermi_level_per_eV_per_atom": 0.81, "mean_states_per_eV_per_atom_in_ranges_from_the_fermi_level": {"−1.5 to 0 eV": 1.16, "−0.3 to 0 eV": 1.02, "0 to 0.3 eV": 0.75, "0 to 1.5 eV": 1.07}, "shares_at_the_fermi_level_percent": {"Sc 3d": 65, "Co 3d": 14, "the rest": 20}, "states_at_the_fermi_level_per_eV_per_atom_of_its_element": {"Sc 3d": 0.79, "Co 3d": 0.42, "Zn 3d": 0.008}}, "structure": {"cell": {"a": 8.689, "b": 8.613, "c": 9.148}, "sites": [["Sc", "8l", 0, 0.3074, 0.3249], ["Sc", "8m", 0.1905, 0, 0.2334], ["Sc", "8n", 0.1795, 0.2748, 0], ["Co", "2a", 0, 0, 0], ["Co", "4e", 0.3432, 0, 0], ["Co", "4j", 0.5, 0, 0.3806], ["Zn", "2c", 0.5, 0.5, 0]], "relaxed_in": "r²SCAN", "starting_structure": "a calculated one from the Alexandria database"}, "ground_state": {"method": "r²SCAN", "program": "our DFT code", "energy_above_hull_meV_per_atom": 31, "magnetic_order": "antiferromagnetic"}, "notes_on_the_results": {"notes": ["Within 1.5 eV of the Fermi level the density of states, per eV and atom and averaged over about 0.1 eV, is highest (1.67) at the upper end of that range. Within 1.5 eV of the Fermi level it is lowest (0.68) at +0.65 eV."]}, "run_times": {"this_property": ["Our DFT code, r²SCAN single point with density of states (36 atoms, 4×4×4 k-mesh, 448-point k-mesh for the density of states, spin-polarised): 6.0 min on 16 vCPUs (AMD EPYC)."]}}